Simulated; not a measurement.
{"formula": "MgMnO3", "space_group": "R-3", "property": "infrared spectrum", "method": {"name": "r²SCAN+U (U = 1.7 eV on Mn), from the harmonic vibrations at Γ and the Born charges, with those charges from Berry phases, and with the electronic permittivity in HSE06", "program": "dft", "known_error": "In our tests of r²SCAN on 200 measured infrared and Raman lines of 41 crystals, half of the frequencies were within 1.6% and nine in ten within 7%, soft ones worst, but no intensity was compared with a measurement; none of those tests was on a magnet."}, "notes": ["In our tests HSE06's electronic permittivity was 5% below the measured one in MnO, and 7 to 25% below PBEsol+U's in four oxides.", "By symmetry, the optical modes are 5Ag + 5Eg, seen in Raman spectra alone; and 4Au + 4Eu, seen in infrared spectra alone.", "Only a few kinds of bond are examined in naming a mode's motion, so it may also stretch others.", "The lines are at their harmonic, transverse frequencies. Stability away from Γ wasn't calculated. Intensities are areas, averaged over directions and for a mole of the formula as it's written. A relative one has the largest as 100, and is null where symmetry forbids the line. Brackets give the direction of the field that is absorbed. Only the main shares of the kinetic energy are given.", "The remaining notes are on the crystal's structure and ground state.", "In our tests on oxides, the gap in r²SCAN with a U missed measured ones by 0.5 eV on average, and was about as often too wide as too narrow.", "r²SCAN+U can choose the wrong magnetic order, or give one to a crystal that really has none."], "caution": "The crystal's structure or ground state is in some doubt; see the notes after the results.", "values": {"infrared_active_lines": 8, "strongest_line_cm-1": 504, "its_intensity_km_per_mol": 2395, "total_intensity_km_per_mol": 4135, "highest_polar_longitudinal_frequency_cm-1": 746, "lines": [{"frequency_cm-1": 261, "symmetry": "Ag", "relative_intensity": null, "raman_active": true, "kinetic_energy": "Mn 53%, Mg 43%"}, {"frequency_cm-1": 299, "symmetry": "Eg", "relative_intensity": null, "raman_active": true, "kinetic_energy": "O 80%, Mg 20%"}, {"frequency_cm-1": 308, "symmetry": "Eu (⊥ c)", "relative_intensity": 6, "raman_active": false, "kinetic_energy": "Mg 73%, Mn 22%", "motion": "stretches Mg–O"}, {"frequency_cm-1": 310, "symmetry": "Au (∥ c)", "relative_intensity": 15, "raman_active": false, "kinetic_energy": "Mg 50%, O 50%", "motion": "stretches Mg–O"}, {"frequency_cm-1": 326, "symmetry": "Ag", "relative_intensity": null, "raman_active": true, "kinetic_energy": "Mg 52%, Mn 44%"}, {"frequency_cm-1": 353, "symmetry": "Eg", "relative_intensity": null, "raman_active": true, "kinetic_energy": "Mg 51%, Mn 29%, O 20%"}, {"frequency_cm-1": 402, "symmetry": "Eu (⊥ c)", "relative_intensity": 16, "raman_active": false, "kinetic_energy": "O 88%"}, {"frequency_cm-1": 417, "symmetry": "Au (∥ c)", "relative_intensity": 6, "raman_active": false, "kinetic_energy": "O 56%, Mg 30%", "motion": "stretches Mg–O"}, {"frequency_cm-1": 428, "symmetry": "Ag", "relative_intensity": null, "raman_active": true, "kinetic_energy": "O 96%"}, {"frequency_cm-1": 432, "symmetry": "Eg", "relative_intensity": null, "raman_active": true, "kinetic_energy": "Mn 64%, Mg 24%"}, {"frequency_cm-1": 504, "symmetry": "Eu (⊥ c)", "relative_intensity": 100, "raman_active": false, "kinetic_energy": "O 77%, Mn 22%", "motion": "stretches Mn–O"}, {"frequency_cm-1": 513, "symmetry": "Eg", "relative_intensity": null, "raman_active": true, "kinetic_energy": "O 94%", "motion": "stretches Mn–O"}, {"frequency_cm-1": 545, "symmetry": "Ag", "relative_intensity": null, "raman_active": true, "kinetic_energy": "O 97%", "motion": "stretches Mn–O"}, {"frequency_cm-1": 589, "symmetry": "Eu (⊥ c)", "relative_intensity": 11, "raman_active": false, "kinetic_energy": "O 92%", "motion": "stretches Mg–O and Mn–O"}, {"frequency_cm-1": 610, "symmetry": "Au (∥ c)", "relative_intensity": 18, "raman_active": false, "kinetic_energy": "O 58%, Mn 41%", "motion": "stretches Mn–O"}, {"frequency_cm-1": 635, "symmetry": "Au (∥ c)", "relative_intensity": 1, "raman_active": false, "kinetic_energy": "O 98%", "motion": "stretches Mn–O"}, {"frequency_cm-1": 646, "symmetry": "Eg", "relative_intensity": null, "raman_active": true, "kinetic_energy": "O 94%", "motion": "stretches Mn–O and Mg–O"}, {"frequency_cm-1": 689, "symmetry": "Ag", "relative_intensity": null, "raman_active": true, "kinetic_energy": "O 99%", "motion": "stretches Mn–O and Mg–O"}]}, "structure": {"cell": {"a": 4.943, "c": 13.712}, "sites": [["Mg", "6c", 0, 0, 0.1407], ["Mn", "6c", 0, 0, 0.342], ["O", "18f", 0.0182, 0.3753, 0.9222]], "relaxed_in": "r²SCAN+U (U = 1.7 eV on Mn)", "starting_structure": "a calculated one from the Materials Project"}, "ground_state": {"method": "r²SCAN+U", "program": "dft", "energy_above_hull_meV_per_atom": 0, "magnetic_order": "ferromagnetic"}, "notes_on_the_results": {"notes": ["The Born charges, as means over directions and each element's atoms, are 2.39 for Mg, 3.74 for Mn and −2.04 for O. A line's dipole needn't follow from the mean Born charges, since their principal values run from 2.09 to 4.56 for Mn and from −2.94 to −1.05 for O.", "The remaining notes are on the crystal's structure and ground state.", "Learned potentials relaxed some other structures of this formula and put them higher, and DFT didn't calculate them, so one may still be lower."]}, "run_times": {"this_property": ["r²SCAN+U finite-difference Γ-point phonons with their ground state (10 atoms, 196 k-points, spin-polarised): 5.2 min on 4 vCPUs (Intel Xeon Platinum 8259CL).", "r²SCAN+U single point with Berry-phase polarisation, 11 runs (10 atoms, 6×6×6 k-mesh, spin-polarised): 13 to 65 s each on 4 vCPUs, summing to 5.6 min.", "HSE06 single point (10 atoms, 4×4×4 k-mesh, spin-polarised): 16 s on 16 vCPUs (AMD EPYC).", "HSE06 DFPT permittivity and Born charges with their ground state (10 atoms, 4×4×4 k-mesh, further k-points of its own for the field's response, spin-polarised): 1.7 min on 16 vCPUs (AMD EPYC).", "Together these used 75 vCPU-minutes."]}}